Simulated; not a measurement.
{"formula": "NaBe4SbO7", "space_group": "P6_3mc", "property": "Bader charges", "method": {"name": "r²SCAN, with Bader's analysis of the density", "program": "our DFT code", "known_error": "In our tests on over 100 crystals, our DFT code's and VASP's mean charges of an element differed by 0.01 e in the median, and by about 0.3 e at most, in perchlorates, where our DFT code's match a calculation with all the electrons."}, "notes": ["Sites are numbered by element in the order of the structure's list, and are given only where an element's atoms differ by 0.05 e or more.", "A Bader charge is not an oxidation state: in a salt it's usually smaller, and in an alloy it also counts how the atoms share the space.", "Our own script averages the atoms' charges, and gives any maximum of the density on a bond between two like atoms of a non-metal or metalloid to those atoms.", "The values leave out spin–orbit coupling.", "The remaining notes are on the crystal's structure and ground state.", "The gap in r²SCAN is typically 20 to 30% too narrow, by our tests."], "values": {"mean_charges_e": {"Na": 0.9, "Be": 1.76, "Sb": 3.14, "O": -1.58}, "charges_of_unlike_sites_e": {"O1": -1.75, "O2": -1.55, "O3": -1.55}, "mean_basin_volumes_Å3": {"Na": 8.2, "Be": 1.4, "Sb": 8.5, "O": 13.0}}, "structure": {"cell": {"a": 5.434, "c": 8.86}, "sites": [["Na", "2b", "1/3", "2/3", 0], ["Be", "2a", 0, 0, 0.0646], ["Be", "6c", 0.1657, 0.8343, 0.3125], ["Sb", "2b", "1/3", "2/3", 0.6254], ["O", "2a", 0, 0, 0.2504], ["O", "6c", 0.1614, 0.8386, 0.4972], ["O", "6c", 0.4954, 0.5046, 0.2544]], "relaxed_in": "r²SCAN", "starting_structure": "a measured one from the Crystallography Open Database"}, "ground_state": {"method": "r²SCAN", "program": "our DFT code", "energy_above_hull_meV_per_atom": 0, "magnetic_order": "none"}, "run_times": {"this_property": ["Our DFT code, r²SCAN single point with Bader charges (26 atoms, 245 k-points): 24 s on 4 vCPUs (AMD EPYC)."]}}